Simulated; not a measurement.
{"formula": "Sc2Cu4As5", "space_group": "I4/mmm", "property": "plasma frequency and Fermi velocity", "method": {"name": "r²SCAN", "program": "The DFT code and BoltzTraP2 26.3.1", "known_error": "In our tests on 28 metals, its plasma frequencies missed the measured ones by 13% in the median and were mostly too high, most of all in the magnets Fe and FeSn, at 1.7 and 2.6 times the measured."}, "notes": ["BoltzTraP2 interpolated the bands from 5928 irreducible k-points. The sums over the Fermi surface are at 300 K, without spin–orbit coupling. The plasma frequency is Drude's, unscreened. All electrons are taken to have one mean free path λ, which isn't calculated. Correlations that make electrons heavier are left out."], "structure": {"cell": {"a": 3.77, "c": 25.445}, "sites": [["Sc", "4e", 0, 0, 0.1643], ["Cu", "8g", 0, 0.5, 0.0628], ["As", "2a", 0, 0, 0], ["As", "4d", 0, 0.5, 0.25], ["As", "4e", 0, 0, 0.3746]], "relaxed_in": "r²SCAN", "starting_structure": "a calculated one, made by putting other elements into a structure from the Materials Project or the Crystallography Open Database and relaxing it with the learned potential PET-OMat"}, "values": {"plasma_frequency_eV": 4.04, "rms_fermi_velocity_1e5_m_per_s": 5.26, "resistivity_times_mean_free_path_1e-16_ohm_m2": 19.9, "lowest_plasma_frequency_eV": 1.93, "highest_plasma_frequency_eV": 4.75, "resistivity_times_mean_free_path_along_best_axis_1e-16_ohm_m2": 15.2, "resistivity_times_mean_free_path_along_worst_axis_1e-16_ohm_m2": 51.9}, "ground_state": {"method": "r²SCAN", "program": "dft", "energy_above_hull_meV_per_atom": 31, "magnetic_order": "none"}, "notes_on_the_results": {"notes": ["The plasma frequency is 4.75 eV in the ab plane and 1.93 along c, with a root mean square of 4.04. On their own k-mesh, these sums have 0.37 states per eV and atom at the Fermi level.", "The resistivity times λ is 15.2 × 10⁻¹⁶ Ω m² in the ab plane and 51.9 along c, with a harmonic mean of 19.9."]}, "run_times": {"this_property": ["r²SCAN single point with band energies (11 atoms, 256 k-points, bands at 51 k-points): 19 s on 4 vCPUs (AMD EPYC).", "r²SCAN single point with band energies, 15 runs (11 atoms, 256 k-points): from 10 s (bands at 132 k-points) to 39 s (bands at 1,185 k-points) on 16 vCPUs (AMD EPYC), summing to 6.7 min.", "BoltzTraP2, band interpolation and Boltzmann transport, 5 runs (11 atoms, 4 bands): from 5 s (51 irreducible k-points) to 27 s (1,872 irreducible k-points) on 4 vCPUs (AMD EPYC), summing to 55 s.", "BoltzTraP2, band interpolation and Boltzmann transport (11 atoms, 4 bands, 5,928 irreducible k-points): 3.4 min on 32 vCPUs (AMD EPYC).", "Together these used 3.7 vCPU-hours."]}}